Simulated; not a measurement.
{"step": "Ir(cod)(Cp)* + O* → Ir(Cp)* + cyclo[CH(O)CH2CH2CHCHCH2CH2CH]*", "abbreviations": {"cod": "1,5-cyclooctadiene, C8H12", "Cp": "cyclopentadienyl, C5H5"}, "face": "Ir(111)", "about": "Part of a network of reactions for the thermal atomic layer deposition of Ir on itself. In rev-vdW-DF2's tests of this slab with Cl, CO and an adatom, a finer k-mesh than the energies' moved an energy of adsorption by up to 0.02 eV (1.0%), a wider cell (where the site was the same) by 0.05 eV (2.3%), and more held layers by 0.06 eV (2.9%), where the percentages are of those energies' mean size.", "method": "Plane-wave PAW DFT in our DFT code. rev-vdW-DF2 made the structures and vibrations, from starts that learned potentials proposed, and r²SCAN+rVV10, optB88-vdW and RPBE are single points on those structures. optB88-vdW is close kin to rev-vdW-DF2, so their agreement shows little, and RPBE has no dispersion, so it binds large fragments too weakly. A star marks what is adsorbed. Each fragment is alone in its cell on a clean face, where a film that grows is crowded and rough. Energies are electronic, with no zero-point energy unless they say so. The slab is Ir150, with its lowest 100 atoms held, in a cell of 1.61 nm² by 32.5 Å, with a dipole correction. Its k-mesh is 2×2 shifted for structures and 3×3 shifted for energies, which are extrapolated from a Gaussian smearing of 0.2 eV. Each energy had a search for lower electronic states. rev-vdW-DF2's also tested for a magnet, and the other methods have spin only where it found one. Wavenumbers are with the slab held still, so by the reduced mass the stretch of a bond to one of its atoms is too low, by up to about half where that atom is much the lighter. Reactants and products are each at their lowest found, and apart, from runs that aren't among those timed here. For a metal complex that any cycle doses, a whole silane, H2, O2, O3 and N2O, that is only among the forms in which it lands from the gas. Atoms count as bonded within 1.22 times the sum of their covalent radii plus 0.1 Å, and hollows of different stacking aren't told apart.", "search": "The learned potential PET-MAD began 64 scans, and refined the lowest. Another learned potential climbed from 32 copies of the lowest tops. DFT tried 2 of the lowest paths, and a lower one may exist. Moves between sites and conformers are taken to be faster than the step. One calculator jumped between all these structures, which is the likely cause of any warning on its trajectory's energy.", "known_errors": ["Against 15 barriers of small molecules on Ru, Rh, Ir and NiAl, derived from measurements (three are those of functionals that match molecular beams, one of them RPBE), the mean absolute error was 0.41 eV (46% of the mean size) in rev-vdW-DF2, 0.50 (55%) in r²SCAN+rVV10, 0.35 (39%) in optB88-vdW and 0.16 (18%) in RPBE. On average rev-vdW-DF2 put the 7 from the gas 0.56 eV (77%) too low, the 5 splittings on the surface 0.29 eV (31%) too low and the 3 recombinations 0.28 eV (22%) too high. In rev-vdW-DF2, 29 differences between them of over 0.2 eV (0.87 on average) were 58% off, and 86% had the right sign. So rev-vdW-DF2 missed our pass mark (0.2 eV and 25%, with differences under 50% off and 85% right in sign). RPBE met it. Trends between faces are barely tested. No measured case had a halogen, a precursor or a large ligand, or was on Mo or a silicide.", "In all 26 whole reactions that were checked against tabulated enthalpies (of metal halides, carbonyls and RuO₄), all four methods put the way from the gaseous precursor to the film too far uphill, by a mean 1.6 to 1.9 eV a molecule (47% to 57% of the mean size). Their spread doesn't show this error, and how it's shared among the steps is unknown.", "A random 162 steps were searched again on PET-MAD alone, about three times as hard and from another seed. In rev-vdW-DF2 its top was over 0.1 eV lower (about 14% of a typical barrier) in 24, and that much higher in 11. Only 10 of the lower ones were converged saddles that lead to the products, and those were at most 0.5 eV lower.", "As a test of the program alone, VASP made r²SCAN+rVV10 single points on the same structures for 1099 steps of smaller fragments without spin. Its barriers differed from our DFT code's by a mean 0.004 eV (0.6% of their mean size), and by at most 0.03."], "outcome": "On the lowest proposed path DFT couldn't converge this step's saddle, so the barrier is only an estimate, which may be too high or too low. The top is no stationary point: DFT relaxed it with its reacting coordinates held where PET-MAD's path was highest, and with springs on any other bond within the adsorbate that was about to part. ", "reaction_energy_eV": {"rev-vdW-DF2": -1.86, "r²SCAN+rVV10": -2.18, "optB88-vdW": -1.73, "RPBE": -0.97, "range": "1.21 eV, 72% of their mean size (0.45 eV without RPBE)", "signs": "agree"}, "in_rev-vdW-DF2": {"apart": {"Ir(cod)(Cp)*": "C to 1 Ir", "O*": "O to 3 Ir", "Ir(Cp)*": "Ir to 3 Ir", "cyclo[CH(O)CH2CH2CHCHCH2CH2CH]*": "O to 1 Ir; C to 1 Ir (×3)"}, "at_the_top": {"bonds_to_the_slab_Å": {"O32–Ir(s)": [2.06, 2.06, 2.06]}, "own_bonds_Å": {"Ir1–C2": 2.12, "Ir1–C4": 2.08, "C2–C4": 1.44, "C4–H5": 1.16, "C4–C6": 1.52, "C6–C9": 1.53, "Ir1–C12": 2.13, "C9–C12": 1.51, "Ir1–C14": 2.12, "C12–C14": 1.44, "C14–C16": 1.53, "C2–C19": 1.51, "C16–C19": 1.54, "Ir1–C22": 2.3, "Ir1–C24": 2.21, "C22–C24": 1.44, "Ir1–C26": 2.24, "C24–C26": 1.44, "Ir1–C28": 2.27, "C26–C28": 1.44, "Ir1–C30": 2.33, "C22–C30": 1.42, "C28–C30": 1.44}, "bader_charge_e": -0.52, "bader_charges_e": {"Ir1": 0.57, "C2": -0.08, "C6": 0.04, "C9": 0.06, "C12": -0.09, "C14": -0.09, "C16": 0.05, "C19": 0.06, "C22": -0.09, "C24": -0.11, "C26": -0.09, "C28": -0.11, "C30": -0.09, "O32": -0.78}, "work_function_eV": {"clean": 5.75, "with_it": 4.67}, "d_band_centre_of_the_bonded_atoms_when_clean_eV": -2.13, "largest_move_of_a_slab_atom_Å": 0.08}}, "notes": ["Ir(cod)(Cp)* is taken as it lands from the gas, with no full bond from its Ir to the slab. A form with one may be much lower, and may be the one in which it lands on another face.", "Whatever has over nine atoms other than H is in a wider cell than the rest. Each energy is taken against its own cell's clean slab.", "In RPBE the top lies below the reactants or the products, so the barrier is only the rise to the higher of those."], "run_times": ["a search for a fragment's poses with the learned potential PET-MAD (181 atoms): 1,373 s on 16 vCPUs (AMD EPYC).", "a search for a step's saddles with the learned potential PET-MAD (182 atoms): 10,818 s on 16 vCPUs (Intel Xeon).", "rev-vdW-DF2 search for a saddle and its ends in our DFT code, with the learned potential PET-MAD choosing the steps (182 atoms): 14,968 s on 16 vCPUs (AMD EPYC).", "rev-vdW-DF2 relaxation of a slab in our DFT code (150 atoms): 177 s on 16 vCPUs (AMD EPYC).", "a run of our DFT code that needed more memory, 2 runs (150 to 182 atoms): 257 to 327 s each on 16 vCPUs (AMD EPYC).", "rev-vdW-DF2 single point on a slab in our DFT code, with a search for lower electronic states, 2 runs (150 to 182 atoms): 979 to 1,714 s each on 32 vCPUs (AMD EPYC, Intel Xeon).", "r²SCAN+rVV10 single point on a slab in our DFT code, with a search for lower electronic states, 2 runs (150 to 182 atoms): 796 to 1,507 s each on 16 vCPUs (AMD EPYC, Intel Xeon).", "optB88-vdW single point on a slab in our DFT code, with a search for lower electronic states, 2 runs (150 to 182 atoms): 234 to 467 s each on 16 vCPUs (AMD EPYC, Intel Xeon).", "RPBE single point on a slab in our DFT code, with a search for lower electronic states, 2 runs (150 to 182 atoms): 158 to 346 s each on 16 vCPUs (AMD EPYC, Intel Xeon).", "rev-vdW-DF2 single point on a slab in our DFT code, with a search for lower electronic states (150 atoms): 92 s on 16 vCPUs (AMD EPYC).", "searches for saddles and their ends with a learned potential, and not DFT (182 atoms): 36 s on one shared H100.", "rev-vdW-DF2 force constants of an adsorbate by finite differences in our DFT code, 6 runs (182 atoms): 1,815 to 4,585 s each on 16 vCPUs (AMD EPYC, Intel Xeon)."]}